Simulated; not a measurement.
{"material": "amorphous SiO₂/largely crystalline HfO₂ with an oxide layer of Mo, at 10.9×10¹⁴ cations/cm²", "family": "thinner and thicker dipole layers between amorphous silica and largely crystalline hafnia", "design": {"dopant": "Mo", "codopant": null, "share": 50, "cations": 12}, "added_cations_1e14_per_cm2": {"Mo": 10.88}, "method": "Learned potentials made this structure. NEP89 quenched the two films, and PET-MAD relaxed them, and then, with every mass set to 25 u, melted the middle of the stack at 5000 K, held it at 3200 K for 4.5 ps, cooled it to 1400 K in 9 ps and then to 100 K, and relaxed it. r²SCAN at 500 eV (PAW, Γ point, dipole correction) then relaxed it for up to 12 steps, towards 0.12 eV/Å. Atoms tagged 0 stayed where the potentials put them, and those tagged 2 moved as one body. The undoped stacks' and crystalline oxides' values were calculated beforehand in the DFT code, with the same PAW files. A threshold shift is the vacuum step of a blank, which is the same stack with a layer of HfO₂, less this stack's. The blank's layer has as many cations as this one. What HSE06 adds to the blank is taken from a blank with eight. No cell was tested for whether bonds still join the silica to the hafnia.", "check_against_measurements": "At this dose the method failed its check. With La, Al and Y, mean shifts from the blank were 0.37 V off, where predicting no shift gives 0.29, though the three came out in the measured order. From the stack with no layer, which wasn't the check's zero, they were 0.20 V off. The measured values were interpolated or scaled from other doses, and the other elements and quantities are unchecked at this one. No measured shift was compared for Mo.", "limits": "There is no silicon channel, gate metal or fixed charge, and the layer was put at the interface by hand. The potentials have no explicit long-range electrostatics. PET-MAD's energies favour large dipoles more than r²SCAN's do, so it probably exaggerates differences between layers. The slab's free faces can set its gap. The melt's height is fixed by an assumed volume for each oxide, which the added thickness mostly repeats.", "note": "This is one small glass. Its step scatters from glass to glass by 0.6 to 1.2 V, depending on the layer, so only the mean of many is a prediction. A state's shares are as the DFT code divides it among the atoms, and another division would give other shares.", "zero_of_the_shifts": "The blank only adds HfO₂ to HfO₂, which should shift nothing, yet its vacuum step lies 0.41 ± 0.05 V from that of the stack with no layer, for an unknown cause. So the zero of these shifts is unsure by about that much, and those from the blank were mostly more negative than the measured ones.", "threshold_shift_of_all_cells_V": {"mean": -0.455, "standard_error": 0.092, "cells": 126, "mean_from_the_stack_with_no_layer": -0.041}, "r2SCAN": {"vacuum_step_hafnia_less_silica_eV": -0.254, "slab_gap_eV": 0.821, "highest_filled_state_shares": {"Si": 0.0, "O": 0.95, "Hf": 0.04, "Mo": 0.0}, "lowest_empty_state_shares": {"Si": 0.0, "O": 0.38, "Hf": 0.0, "Mo": 0.61}, "threshold_shift_V": -1.569, "largest_force_left_eV_per_angstrom": 1.299, "dopants": {"Mo": {"effective_coordination_number": 4.1, "oxygen_bond_angstrom": 1.793, "share_of_its_oxygens_on_Si": 0.05, "share_of_its_oxygens_on_Hf": 0.42}}, "Si_O_Si_bridges": 47, "oxygens_on_one_Si": 2, "O_O_bonds": 0}, "structure_from_the_learned_potentials": {"cell_angstrom": [10.5, 10.5, 33.0], "elements": "Si Si Si O O O O O Si O O O O O O O O O Si O Si O O O Si O O O O O Si O Si O O Si Si O Si Si Si O O O Si O O O Si O O Si O Si Si O O O O O O O O Si O O O Si Si O Si Si Hf O O Hf Hf O Hf O O O O O O Hf O Hf O Hf Hf O O Hf Hf O O O O Hf O O Hf O O O O Hf Hf Hf O Hf O O O O O Hf O O O O O Hf O Hf Hf O Hf O O O Hf O Hf O O O O O Hf O O O Mo O O O O O O O Mo O Mo O Mo O O O Mo O O O O O Mo Mo O O O O O O Mo O O Mo O O O Mo O Mo O O O O Mo O O O", "tags": "101000110010010110110100101010110101100011110110011011010001100101011000122122212221121222221212122211121121112211112121112121221111222221211121111111111111111111111111111111111111111111111111", "positions_angstrom": [[4.894, 8.342, 11.242], [5.356, 6.507, 5.891], [5.467, 1.718, 9.248], [4.18, 5.397, 5.73], [1.628, 4.806, 5.658], [1.114, 8.47, 7.825], [4.559, 2.548, 10.314], [9.171, 4.539, 17.186], [8.049, 5.33, 6.102], [6.78, 2.412, 8.555], [0.04, 1.564, 12.628], [6.089, 2.103, 6.038], [2.906, 4.525, 7.954], [2.82, 2.265, 12.424], [0.042, 10.028, 6.026], [8.781, 3.051, 11.423], [4.704, 6.942, 12.083], [6.75, 5.894, 5.297], [2.925, 5.602, 9.159], [5.858, 9.344, 12.078], [1.043, 8.726, 6.232], [5.54, 7.965, 9.8], [2.514, 9.02, 5.673], [9.442, 9.755, 8.359], [0.593, 1.606, 9.528], [4.476, 9.098, 7.577], [3.497, 9.103, 10.808], [7.927, 3.803, 6.611], [1.927, 10.298, 12.413], [8.487, 1.21, 6.808], [9.833, 4.048, 10.697], [1.971, 0.848, 10.005], [0.017, 8.71, 8.982], [10.481, 5.025, 11.828], [3.513, 2.834, 6.017], [1.63, 1.288, 12.986], [9.212, 1.503, 11.673], [0.571, 7.324, 5.572], [4.574, 1.642, 6.39], [4.758, 7.742, 8.411], [4.366, 2.581, 11.94], [9.801, 0.936, 10.276], [6.106, 0.507, 10.132], [4.8, 4.09, 12.434], [0.358, 5.767, 6.011], [0.538, 3.169, 9.983], [0.849, 9.09, 10.297], [5.62, 6.753, 7.473], [9.351, 6.058, 8.537], [1.582, 5.885, 10.038], [9.017, 4.892, 9.594], [4.083, 9.208, 5.996], [4.077, 5.207, 10.222], [1.295, 5.946, 11.642], [9.804, 0.37, 7.23], [9.652, 7.402, 9.361], [4.896, 7.964, 5.271], [0.142, 5.61, 7.632], [4.504, 1.344, 7.995], [7.915, 0.644, 12.139], [2.596, 5.382, 12.412], [0.369, 1.413, 7.935], [4.37, 0.25, 5.572], [4.112, 5.436, 11.828], [9.456, 5.36, 5.276], [1.106, 7.44, 12.283], [3.315, 7.041, 8.577], [2.107, 9.931, 10.845], [6.346, 0.362, 11.741], [8.207, 6.273, 7.423], [3.06, 4.377, 6.33], [7.349, 2.369, 7.019], [8.019, 7.027, 23.102], [9.876, 5.225, 27.672], [6.379, 8.032, 27.728], [8.149, 0.241, 23.276], [1.13, 9.183, 27.297], [9.878, 10.475, 27.674], [8.127, 3.933, 27.301], [9.362, 7.379, 21.302], [1.128, 7.713, 25.906], [1.126, 5.189, 25.714], [2.877, 5.226, 27.668], [8.486, 0.056, 21.219], [6.111, 0.303, 14.982], [2.878, 1.35, 26.198], [2.864, 1.238, 24.128], [8.13, 9.182, 27.301], [6.375, 2.783, 27.729], [6.377, 1.346, 26.203], [1.127, 3.933, 27.296], [8.125, 2.462, 25.915], [3.785, 2.505, 21.522], [2.879, 6.6, 26.198], [7.835, 3.54, 23.854], [4.636, 10.439, 25.716], [7.528, 8.916, 23.275], [2.879, 8.036, 27.724], [4.633, 5.19, 25.716], [4.628, 3.933, 27.298], [2.711, 6.343, 24.068], [4.335, 8.024, 20.972], [1.108, 0.296, 23.519], [8.129, 7.712, 25.912], [3.805, 5.45, 21.626], [0.336, 1.436, 17.136], [8.127, 5.186, 25.718], [0.092, 5.966, 16.668], [2.136, 2.12, 20.634], [1.014, 7.57, 23.213], [4.63, 7.714, 25.91], [9.876, 1.347, 26.201], [6.859, 3.916, 18.709], [5.825, 3.798, 23.382], [1.26, 4.284, 16.601], [6.294, 6.43, 24.067], [8.127, 10.437, 25.718], [4.568, 2.034, 23.294], [6.377, 5.223, 27.675], [9.818, 1.058, 24.126], [5.415, 0.617, 17.609], [1.089, 2.669, 22.426], [1.126, 10.439, 25.714], [1.377, 4.215, 23.887], [9.881, 8.035, 27.724], [3.444, 9.661, 21.743], [4.632, 9.183, 27.299], [1.126, 2.462, 25.907], [9.855, 3.649, 21.738], [4.846, 0.209, 22.442], [6.642, 1.485, 24.05], [1.538, 4.186, 20.312], [6.379, 6.597, 26.202], [4.628, 2.464, 25.909], [9.877, 6.598, 26.2], [6.378, 10.473, 27.677], [2.879, 10.476, 27.667], [7.739, 6.95, 18.898], [2.876, 2.786, 27.722], [9.828, 6.78, 24.106], [4.569, 5.36, 23.601], [3.322, 3.751, 23.867], [9.878, 2.785, 27.726], [10.416, 9.224, 23.139], [10.398, 1.164, 15.524], [8.986, 8.12, 13.006], [2.123, 6.857, 16.702], [9.925, 3.743, 23.978], [3.821, 8.588, 18.13], [2.798, 2.534, 18.583], [6.774, 6.817, 21.366], [2.46, 9.065, 23.384], [0.007, 8.016, 13.697], [3.489, 2.575, 15.826], [2.3, 5.778, 20.763], [10.3, 9.851, 19.203], [6.988, 0.401, 16.396], [8.321, 4.984, 22.562], [4.883, 7.243, 16.119], [9.272, 4.836, 20.09], [9.21, 6.56, 19.747], [10.281, 2.092, 20.182], [6.675, 5.379, 16.287], [6.888, 9.002, 16.815], [3.943, 4.892, 17.148], [1.715, 7.457, 21.267], [5.85, 7.614, 20.083], [7.46, 3.99, 17.148], [8.694, 0.239, 15.758], [6.394, 9.156, 19.637], [9.674, 2.618, 15.065], [0.875, 5.409, 22.35], [8.084, 0.864, 18.405], [3.371, 0.294, 19.802], [3.842, 10.379, 18.11], [1.559, 1.288, 14.598], [1.747, 0.336, 21.581], [3.763, 6.78, 17.384], [5.392, 1.452, 12.499], [0.04, 6.792, 18.535], [8.766, 7.045, 16.314], [9.264, 0.598, 19.702], [8.399, 2.392, 22.315], [7.027, 7.332, 16.038], [2.747, 6.234, 19.136], [5.214, 6.548, 18.719], [2.667, 0.217, 16.969], [7.111, 2.395, 16.362], [2.804, 3.469, 17.067], [6.903, 7.572, 14.402], [0.176, 6.541, 14.74], [0.254, 9.486, 14.628]]}, "structure_after_r2SCAN": {"cell_angstrom": [10.5, 10.5, 33.0], "elements": "Si Si Si O O O O O Si O O O O O O O O O Si O Si O O O Si O O O O O Si O Si O O Si Si O Si Si Si O O O Si O O O Si O O Si O Si Si O O O O O O O O Si O O O Si Si O Si Si Hf O O Hf Hf O Hf O O O O O O Hf O Hf O Hf Hf O O Hf Hf O O O O Hf O O Hf O O O O Hf Hf Hf O Hf O O O O O Hf O O O O O Hf O Hf Hf O Hf O O O Hf O Hf O O O O O Hf O O O Mo O O O O O O O Mo O Mo O Mo O O O Mo O O O O O Mo Mo O O O O O O Mo O O Mo O O O Mo O Mo O O O O Mo O O O", "tags": "101000110010010110110100101010110101100011110110011011010001100101011000122122212221121222221212122211121121112211112121112121221111222221211121111111111111111111111111111111111111111111111111", "positions_angstrom": [[4.904, 8.332, 11.25], [5.356, 6.507, 5.891], [5.472, 1.708, 9.254], [4.18, 5.397, 5.73], [1.628, 4.806, 5.658], [1.114, 8.47, 7.825], [4.551, 2.503, 10.339], [9.328, 4.155, 17.697], [8.049, 5.33, 6.102], [6.78, 2.412, 8.555], [0.083, 1.674, 12.626], [6.089, 2.103, 6.038], [2.906, 4.525, 7.954], [2.848, 2.207, 12.502], [0.042, 10.028, 6.026], [8.762, 3.01, 11.37], [4.715, 6.922, 12.072], [6.75, 5.894, 5.297], [2.915, 5.605, 9.168], [5.886, 9.328, 12.075], [1.043, 8.726, 6.232], [5.536, 7.975, 9.797], [2.514, 9.02, 5.673], [9.442, 9.755, 8.359], [0.612, 1.586, 9.529], [4.476, 9.098, 7.577], [3.5, 9.097, 10.854], [7.927, 3.803, 6.611], [1.859, 10.274, 12.401], [8.487, 1.21, 6.808], [9.83, 4.016, 10.683], [1.991, 0.817, 9.986], [0.017, 8.71, 8.982], [10.492, 4.941, 11.849], [3.513, 2.834, 6.017], [1.616, 1.248, 13.031], [9.248, 1.492, 11.692], [0.571, 7.324, 5.572], [4.574, 1.642, 6.39], [4.758, 7.742, 8.411], [4.377, 2.545, 11.972], [9.853, 0.893, 10.311], [6.131, 0.505, 10.135], [4.802, 4.064, 12.437], [0.358, 5.767, 6.011], [0.541, 3.154, 9.962], [0.863, 9.036, 10.306], [5.62, 6.753, 7.473], [9.351, 6.058, 8.537], [1.583, 5.908, 10.077], [9.03, 4.894, 9.598], [4.083, 9.208, 5.996], [4.062, 5.184, 10.226], [1.277, 5.903, 11.684], [9.804, 0.37, 7.23], [9.645, 7.404, 9.354], [4.896, 7.964, 5.271], [0.142, 5.61, 7.632], [4.504, 1.344, 7.995], [7.957, 0.607, 12.134], [2.607, 5.38, 12.429], [0.369, 1.413, 7.935], [4.37, 0.25, 5.572], [4.119, 5.413, 11.832], [9.456, 5.36, 5.276], [0.969, 7.325, 12.441], [3.315, 7.041, 8.577], [2.1, 9.91, 10.849], [6.381, 0.348, 11.744], [8.207, 6.273, 7.423], [3.06, 4.377, 6.33], [7.349, 2.369, 7.019], [7.835, 6.368, 23.74], [9.69, 4.607, 28.267], [6.193, 7.414, 28.322], [8.065, -0.497, 23.922], [0.943, 8.565, 27.891], [9.692, 9.857, 28.268], [7.94, 3.315, 27.896], [9.46, 6.852, 21.989], [0.942, 7.095, 26.5], [0.94, 4.571, 26.309], [2.69, 4.608, 28.262], [8.362, -0.574, 21.843], [6.673, -0.018, 15.463], [2.692, 0.732, 26.792], [2.67, 0.65, 24.718], [7.944, 8.564, 27.895], [6.188, 2.165, 28.323], [6.191, 0.728, 26.798], [0.941, 3.315, 27.89], [7.939, 1.844, 26.509], [3.696, 1.923, 22.082], [2.692, 5.982, 26.792], [7.666, 2.855, 24.436], [4.45, 9.821, 26.31], [7.28, 8.255, 23.864], [2.692, 7.418, 28.318], [4.447, 4.572, 26.311], [4.442, 3.315, 27.893], [2.487, 5.691, 24.628], [4.374, 7.516, 21.461], [0.946, -0.263, 24.128], [7.942, 7.094, 26.506], [3.774, 4.948, 22.221], [0.896, 1.439, 17.182], [7.941, 4.568, 26.312], [0.186, 5.718, 17.18], [2.051, 1.618, 21.198], [0.696, 7.058, 23.617], [4.444, 7.096, 26.504], [9.689, 0.729, 26.795], [7.072, 3.534, 19.308], [5.663, 3.151, 24.013], [1.269, 4.088, 16.883], [6.105, 5.807, 24.652], [7.941, 9.819, 26.313], [4.397, 1.37, 23.885], [6.191, 4.605, 28.269], [9.669, 0.564, 24.725], [5.439, 0.075, 17.979], [0.98, 2.287, 22.866], [0.94, 9.821, 26.308], [1.243, 3.796, 24.389], [9.695, 7.417, 28.318], [3.159, 9.013, 22.219], [4.445, 8.565, 27.893], [0.939, 1.844, 26.501], [9.638, 3.089, 22.322], [4.52, -0.442, 22.995], [6.491, 0.817, 24.619], [1.666, 3.737, 20.728], [6.193, 5.979, 26.796], [4.442, 1.846, 26.503], [9.691, 5.98, 26.794], [6.192, 9.855, 28.271], [2.693, 9.858, 28.261], [7.889, 6.514, 19.487], [2.69, 2.168, 28.316], [9.674, 6.164, 24.671], [4.397, 4.708, 24.226], [3.132, 3.126, 24.425], [9.692, 2.167, 28.32], [10.082, 8.742, 23.769], [10.553, 0.755, 15.804], [8.967, 7.576, 13.554], [2.23, 6.448, 17.309], [9.792, 3.235, 24.45], [4.041, 8.042, 18.625], [2.631, 1.945, 19.064], [6.816, 6.345, 21.883], [2.153, 8.494, 23.904], [0.048, 7.777, 14.019], [3.301, 2.01, 16.312], [2.309, 5.306, 21.314], [10.175, 9.286, 19.802], [7.209, -0.07, 17.076], [8.074, 4.365, 23.124], [4.99, 6.568, 16.708], [9.295, 4.383, 20.67], [9.32, 6.108, 20.372], [10.134, 1.543, 20.724], [6.805, 4.856, 16.785], [7.002, 8.504, 17.283], [3.729, 4.235, 17.765], [1.725, 7.041, 21.778], [5.889, 7.131, 20.599], [7.642, 3.561, 17.732], [9.071, -0.18, 16.688], [6.443, 8.664, 20.139], [9.608, 1.992, 15.233], [0.801, 4.951, 22.762], [7.979, 0.327, 19.055], [3.282, -0.339, 20.276], [3.883, 9.784, 18.603], [1.542, 1.075, 14.631], [1.579, -0.15, 22.143], [3.844, 6.055, 17.974], [5.433, 1.43, 12.519], [0.16, 6.286, 19.138], [8.806, 6.57, 16.741], [9.148, 0.02, 20.365], [8.233, 1.788, 22.864], [7.035, 6.83, 16.516], [2.906, 5.868, 19.738], [5.352, 5.969, 19.242], [2.672, -0.467, 17.461], [7.362, 1.924, 17.017], [2.457, 2.796, 17.512], [6.877, 7.084, 14.886], [0.454, 6.566, 15.263], [0.188, 9.404, 14.735]]}, "run_times": ["melt and quench of 2 cells with the learned potential PET-MAD, 64 runs (192 atoms): 2,609 to 7,186 s each on 4 vCPUs (AMD EPYC, Intel Xeon).", "r²SCAN relaxation, 127 runs (192 atoms): 134 to 1,825 s each on 16 vCPUs (AMD EPYC, Intel Xeon).", "HSE06 single point, 4 runs (192 atoms): 673 to 874 s each on 16 vCPUs (AMD EPYC)."]}